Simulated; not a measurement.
{"formula": "K2Co3V2O8(OH)2", "space_group": "C2/m", "property": "refractive index and optical absorption", "method": {"name": "r²SCAN+U by independent particles, moved to HSE06's gap, without excitons, local fields, phonons or spin–orbit coupling", "program": "dft", "known_error": "We have no test on magnets, and in our tests on 54 other crystals with direct gaps over 1.2 eV, it missed the refractive index measured below the gap by 3% on average."}, "notes": ["In a magnet one shift for all transitions is crude, and those within an ion's own shell, which colour many such crystals, are missing. Its magnetic order, with its orbitals, has less symmetry than the given structure, and so adds to any difference between polarisations. Domains, or warmth, would average that part out.", "The onsets share the error of HSE06's gap. In our tests on 44 magnetic insulators of 3d metals, HSE06 missed the measured gap, mostly an edge of absorption, by 0.7 eV on average, and was usually too wide.", "The remaining notes are on the crystal's structure and ground state.", "In our tests on oxides, the gap in r²SCAN with a U missed measured ones by 0.5 eV on average, and was about as often too wide as too narrow.", "r²SCAN+U can choose the wrong magnetic order, or give one to a crystal that really has none."], "values": {"refractive_index_at_long_wavelengths": 1.96, "electronic_permittivity": 3.84, "refractive_index_at_589_nm": 2.02, "refractive_index_at_589_nm_by_polarisation": {"at 42° from a": 2.01, "at 41° from b": 2.01, "at 29° from c": 2.04}, "birefringence_at_long_wavelengths": 0.021, "birefringence_at_589_nm": 0.026, "abbe_number": 20, "onset_of_direct_absorption_at_1_per_μm_eV": 3.95, "onset_above_band_gap_eV": 0.08, "onset_of_direct_absorption_at_10_per_μm_eV": 4.09, "direct_absorption_at_589_nm_per_μm": 0, "efficiency_of_an_ideal_solar_cell_0.5_μm_thick_by_direct_absorption_percent": 0.0}, "structure": {"cell": {"a": 15.1, "b": 5.97, "c": 5.25, "beta": 104.72}, "sites": [["K", "4i", 0.2352, 0, 0.2949], ["Co", "2a", 0, 0, 0], ["Co", "4h", 0, 0.261, 0.5], ["V", "4i", 0.3818, 0, 0.9112], ["O", "4i", 0.0704, 0, 0.7158], ["O", "4i", 0.2665, 0, 0.8213], ["O", "4i", 0.4174, 0, 0.2534], ["O", "8j", 0.0823, 0.2613, 0.2222], ["H", "4i", 0.1369, 0, 0.7523]], "relaxed_in": "r²SCAN+U (U = 2.3 eV on Co and 1 eV on V)", "starting_structure": "a calculated one from the Open Quantum Materials Database"}, "ground_state": {"method": "r²SCAN+U", "program": "dft", "energy_above_hull_meV_per_atom": 0, "magnetic_order": "antiferromagnetic"}, "notes_on_the_results": {"notes": ["Every transition is moved up by 0.94 eV, which makes the least direct gap 3.94 eV, as in HSE06. The band gap in HSE06 is 3.87 eV, and without phonons nothing is absorbed between the two.", "The transition across r²SCAN+U's least direct gap is forbidden or nearly so: its Kane energy 2|p|²/m is under 0.01 eV. The first transition at that point whose mean Kane energy is 1 eV or more lies 2.71 eV higher.", "Some polarisation reaches 1 per μm at 3.94 eV, and at 4.03 eV all of them do, a spread of 0.09 eV. The first polarisation lies at 15° from b and the last at 8° from a, 82° apart.", "Up to 11 eV, the mean ε₂, smoothed, has peaks of 2.2 at 4.6 eV, 3.7 at 5.8 eV, 4.0 at 6.9 eV and 4.7 at 8.5 eV."]}, "run_times": {"this_property": ["HSE06 single point with band energies (38 atoms, 24 k-points, bands at 5 k-points, spin-polarised): 5.4 min on 32 vCPUs (AMD EPYC).", "r²SCAN+U single point with independent-particle optics, 2 runs (38 atoms, 105 k-points, spin-polarised): 7.7 min (1 k-point for the optics, 107 empty bands) and 46 min (153 empty bands) on 16 vCPUs (AMD EPYC).", "Together these used 17 vCPU-hours."]}}